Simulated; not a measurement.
{"formula": "ZnMnTiS4", "space_group": "Imma", "property": "plasma frequency and Fermi velocity", "method": {"name": "r²SCAN", "program": "The DFT code and BoltzTraP2 26.3.1", "known_error": "In our tests on 28 metals, its plasma frequencies missed the measured ones by 13% in the median and were mostly too high, most of all in the magnets Fe and FeSn, at 1.7 and 2.6 times the measured."}, "notes": ["BoltzTraP2 interpolated the bands from 1640 irreducible k-points. The sums over the Fermi surface are at 300 K, without spin–orbit coupling. The plasma frequency is Drude's, unscreened. All electrons are taken to have one mean free path λ, which isn't calculated. Correlations that make electrons heavier are left out.", "These are the figures of the magnetic order that is given, and can change much with that order.", "The remaining notes are on the crystal's structure and ground state.", "Without a U, r²SCAN can turn an insulating sulfide or selenide with moments into a metal, as r²SCAN did GaV₄S₈ in our tests, though most such metals had no gap in HSE06 either.", "r²SCAN can give a metal moments that are too large, or that the real one lacks, and can choose the wrong order."], "caution": "The crystal's structure or ground state is in some doubt; see the notes after the results.", "values": {"plasma_frequency_eV": 1.72, "rms_fermi_velocity_1e5_m_per_s": 2.77, "resistivity_times_mean_free_path_1e-16_ohm_m2": 47.0, "lowest_plasma_frequency_eV": 1.59, "highest_plasma_frequency_eV": 1.83, "resistivity_times_mean_free_path_along_best_axis_1e-16_ohm_m2": 41.5, "resistivity_times_mean_free_path_along_worst_axis_1e-16_ohm_m2": 55.2}, "structure": {"cell": {"a": 7.11, "b": 7.142, "c": 10.411}, "sites": [["Zn", "4e", 0, 0.25, 0.6142], ["Mn", "4a", 0, 0, 0], ["Ti", "4c", 0.25, 0.25, 0.25], ["S", "8h", 0, 0.0126, 0.2495], ["S", "8i", 0.2372, 0.25, 0.0158]], "relaxed_in": "r²SCAN", "starting_structure": "a calculated one from the Alexandria database"}, "ground_state": {"method": "r²SCAN", "program": "dft", "energy_above_hull_meV_per_atom": 54, "magnetic_order": "antiferromagnetic", "kind_of_order_is_decided_in_this_method": false}, "notes_on_the_results": {"notes": ["The plasma frequency is 1.83 eV along a, 1.74 along b and 1.59 along c, with a root mean square of 1.72. On their own k-mesh, these sums have 0.28 states per eV and atom at the Fermi level.", "The resistivity times λ is 41.5 × 10⁻¹⁶ Ω m² along a, 46.4 along b and 55.2 along c, with a harmonic mean of 47.0.", "The remaining notes are on the crystal's structure and ground state.", "The magnetic order is undecided, since the lowest states are too close to rank with confidence."]}, "run_times": {"this_property": ["r²SCAN single point with band energies, 9 runs (14 atoms, 7×7×7 k-mesh, spin-polarised): from 28 s (bands at 88 k-points) to 63 s (bands at 547 k-points) on 16 vCPUs (AMD EPYC), summing to 7.6 min.", "BoltzTraP2, band interpolation and Boltzmann transport, 4 runs (14 atoms, 8 bands): from 3 s (214 irreducible k-points) to 13 s (1,640 irreducible k-points) on 4 vCPUs (AMD EPYC), summing to 25 s.", "Together these used 2.0 vCPU-hours."]}}